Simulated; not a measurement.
{"formula": "BaZn3(BO3)2F2", "space_group": "P-3", "property": "surface energy and band edges", "of": {"face": "(1 0 -1 0)", "termination": "half a plane of BaZn, with O at 0.31 Å beneath it as cut"}, "method": {"name": "r²SCAN on a slab, with HSE06 for the band edges that are marked so", "program": "dft", "known_error": "In our tests on ten faces, ionisation energies were on average 0.4 eV off in HSE06 and 0.8 in r²SCAN, and up to 1.1 and 1.7 too low (MgO), and seven faces' affinities 0.3 and 0.4 eV off on average, and up to 0.9 and 1.2; the surface energy is untested."}, "notes": ["The band edges are the crystal's own, and leave out the face's states in the gap.", "The cut leaves half of one plane on each side, and a face that ends in a whole plane can have very different values.", "The cut breaks 13.3 Zn–O (1.93 to 2.11 Å), 8.0 Ba–F (2.83 Å) and 8.0 Ba–O (3.03 Å) bonds per nm², for the two new faces together.", "The slab is bare and stoichiometric. A learned potential (PET-OMat) chose its cut and starting positions, from which r²SCAN relaxed it, with its middle held. A reconstruction may have been missed.", "The remaining notes are on the crystal's structure and ground state.", "The gap in r²SCAN is typically 20 to 30% too narrow, by our tests."], "caution": "Some of these results are doubtful; see the notes after them.", "structure": {"cell": {"a": 4.89, "c": 7.695}, "sites": [["Ba", "1a", 0, 0, 0], ["Zn", "1b", 0, 0, 0.5], ["Zn", "2d", "1/3", "2/3", 0.289], ["B", "2d", "1/3", "2/3", 0.6718], ["O", "6g", 0.0721, 0.3683, 0.67], ["F", "2d", "1/3", "2/3", 0.0318]], "relaxed_in": "r²SCAN", "starting_structure": "a calculated one from the Open Quantum Materials Database", "slab": {"atoms": 140, "thickness_A": 21.2, "surface_cell": {"a": 7.7, "b": 9.78, "gamma": 90.0}}}, "values": {"surface_energy_J_per_m2": 0.98, "ionisation_energy_eV": 6.44, "electron_affinity_eV": 2.08, "ionisation_energy_hse06_eV": 7.34, "electron_affinity_hse06_eV": 1.66, "gap_at_face_eV": 3.96, "filled_surface_states_above_valence_top_eV": 0.26, "empty_surface_states_below_conduction_bottom_eV": 0.13, "tensile_surface_stress_averaged_over_directions_N_per_m": 0.1, "outer_atoms_move_out_from_slab_middle_A": {"Ba": -0.26, "Zn": -0.54}}, "ground_state": {"method": "r²SCAN", "program": "dft", "energy_above_hull_meV_per_atom": 12, "magnetic_order": "none"}, "notes_on_the_results": {"notes": ["Relaxing moves F atoms by up to 2.3 Å, so the values are of a face that has rearranged, and may no longer end as it was cut.", "The surface stress isn't converged with thickness: a thinner slab gives 0.3 N/m.", "Another cut of this face gives 1.06 J/m²."]}, "run_times": {"this_property": ["The learned potential PET-OMat, first guess at the structure, which DFT may not use (14 atoms): 9 s on 4 vCPUs (Intel Xeon).", "The learned potential PET-OMat, screening and relaxations of candidate slabs, 3 runs (at most 128 atoms): from 2.5 min (1 face) to 10 min (12 faces) on 16 vCPUs (AMD EPYC), summing to 16 min.", "r²SCAN single point, 16 runs: from 11 s (42 atoms, 6 k-points, cell with vacuum) to 1.9 min (140 atoms, 9 k-points, cell with vacuum) on 16 vCPUs, summing to 8.4 min.", "r²SCAN single point, 5 runs: from 11 s (14 atoms, 100 k-points) to 62 s (28 atoms, 25 k-points, cell with vacuum) on 4 vCPUs (Intel Xeon), summing to 2.6 min.", "r²SCAN relaxation in a fixed cell, 10 runs (cell with vacuum): from 13 s (42 atoms, 16 k-points, 3 steps) to 1.9 min (84 atoms, 8 k-points, 10 steps) on 16 vCPUs, summing to 9.6 min.", "r²SCAN single point with band energies, 5 runs (cell with vacuum): from 38 s (42 atoms, 25 k-points, bands at 14 k-points) to 3.5 min (140 atoms, 9 k-points, bands at 17 k-points) on 16 vCPUs (Intel Xeon), summing to 9.2 min.", "r²SCAN single point with band energies, 2 runs (14 atoms, bands at 1 k-point): 9 s (36 k-points) and 9 s (48 k-points) on 4 vCPUs (Intel Xeon).", "HSE06 single point with band energies (14 atoms, 36 k-points, bands at 1 k-point): 14 s on 16 vCPUs (Intel Xeon).", "HSE06 single point, 5 runs (cell with vacuum): from 43 s (28 atoms, 9 k-points) to 2.8 min (84 atoms, 4 k-points) on 16 vCPUs (Intel Xeon), summing to 9.4 min.", "Together these used 14 vCPU-hours.", "These runs were for 5 cuts of its faces together."]}}